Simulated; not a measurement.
{"formula": "Rb2GeOSe2", "space_group": "C2/m", "property": "band gap", "method": {"name": "HSE06, without phonons or spin–orbit coupling, but for the values that name the coupling", "program": "dft", "known_error": "In our tests on 150 semiconductors to which it gave 1 to 4 eV, HSE06 missed the measured gap by 0.3 eV on average, and was up to about 1 eV too narrow in ionic ones."}, "notes": ["Coordinates of k are in the reciprocal axes of the conventional cell."], "structure": {"cell": {"a": 14.153, "b": 6.786, "c": 9.858, "beta": 130.78}, "sites": [["Rb", "4i", 0.0677, 0, 0.309], ["Rb", "4i", 0.2962, 0, 0.187], ["Ge", "4i", 0.3923, 0, 0.8322], ["O", "4g", 0, 0.3112, 0], ["Se", "4i", 0.2031, 0, 0.7631], ["Se", "4i", 0.3924, 0, 0.6006]], "relaxed_in": "r²SCAN+rVV10", "starting_structure": "a calculated one, made by putting other elements into a structure from the Materials Project or the Crystallography Open Database and relaxing it with the learned potential PET-OMat"}, "values": {"band_gap_eV": 3.32, "gap_type": "indirect", "valence_top_at": "zone-boundary point k = (1, 0, −0.5)", "conduction_bottom_at": "Γ", "least_direct_gap_eV": 3.43, "least_direct_gap_at": "Γ", "band_gap_with_spin_orbit_eV": 3.28}, "ground_state": {"method": "r²SCAN+rVV10", "program": "dft", "energy_above_hull_meV_per_atom": 34, "band_gap_eV": 2.69, "magnetic_order": "none"}, "notes_on_the_results": {"notes": ["The gap with spin–orbit coupling is HSE06's, less the 0.04 eV that the coupling takes from the gap in r²SCAN on this structure."]}, "run_times": {"this_property": ["HSE06 single point with band energies (12 atoms, 36 k-points, bands at 5 k-points): 21 s on 16 vCPUs (AMD EPYC).", "r²SCAN single point, 2 runs (12 atoms): 14 s (36 k-points) and 41 s (120 k-points) on 4 vCPUs (Intel Xeon).", "r²SCAN single point with band energies (12 atoms, 36 k-points, bands at 67 k-points): 8 s on 16 vCPUs (AMD EPYC).", "r²SCAN single point with band energies (12 atoms, 36 k-points, bands at 21 k-points): 26 s on 4 vCPUs (Intel Xeon).", "r²SCAN+SOC single point with band energies (12 atoms, 36 k-points, with a search for the band edges over many further k-points): 27 s on 16 vCPUs (Intel Xeon).", "Together these used 20 vCPU-minutes.", "Of these, the runs added for a study of the band edges with spin–orbit coupling (methods run: r²SCAN, r²SCAN+SOC) used 15 vCPU-minutes.", "A calculation may also rest on runs that weren't added for it."]}}